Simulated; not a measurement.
{"formula": "Cs2TlMg2F7", "space_group": "I4/mmm", "property": "relaxed structure and formation energy", "method": {"name": "r²SCAN", "program": "our DFT code", "known_error": "On oxides and halides in our tests, it missed measured formation enthalpies by 0.07 eV per atom and volumes by 1% on average. Its competing phases and elements may have used any of our builds. Put on one zero, their energies agreed within 0.13 meV per atom in nine of ten, but about one magnetic run in fifty ended in another state."}, "notes": ["A learned potential took the relaxation's first steps, and DFT finished it. No distortion of lower symmetry was looked for, except any that an order of spins or orbitals brings, so the crystal may be unstable against one.", "The values with spin–orbit coupling rest on a further run, with no atom moved. All the others leave it out. In our tests on six compounds, our DFT code and VASP differed by 0.01 eV per atom on average in the coupling's effect on the formation energy.", "The hull is built from a list of measured and predicted phases of these elements, in the same method. Most of those were relaxed by a learned potential and then loosely by DFT, which in a few left the potential's cell as it was.", "Without spin–orbit coupling, which lowers free atoms of Tl, Pb, Bi and Po, the cohesive energy is too high.", "A label such as F1 counts that element's sites, in the structure's order.", "The formation energy is relative to bcc Cs, hcp Tl, hcp Mg and F₂ molecules.", "Our list of phases has no other structure of this formula, so none was compared.", "Without spin–orbit coupling, the gap in r²SCAN of a halide of Tl or Pb is typically about 10% too narrow.", "With spin–orbit coupling a gap in r²SCAN is usually too narrow, so it needn't be nearer the real one than the gap without."], "values": {"formation_energy_eV_per_atom": -3.225, "energy_above_hull_meV_per_atom": 13, "cohesive_energy_eV_per_atom": 4.31, "band_gap_eV": 5.39, "gap_is_direct": true, "least_direct_gap_eV": 5.39, "density_g_per_cm3": 5.52, "volume_Å3_per_atom": 16.34, "magnetic_order": "none", "formation_energy_with_spin_orbit_eV_per_atom": -3.209, "band_gap_with_spin_orbit_eV": 5.06, "least_direct_gap_with_spin_orbit_eV": 5.06, "dimensions_of_bonding": 3, "is_polar": false, "nearest_neighbours_Å": {"Mg–F": 1.98, "Tl–F": 2.9, "Cs–F": 2.94}, "neighbours": {"Cs": "9 F (4 at 2.94, 4 at 3.04 and 1 at 3.21 Å)", "Tl": "12 F (8 at 2.90 and 4 at 2.92 Å) [TlF₁₂ cuboctahedron]", "Mg": "6 F (1 at 1.98, 1 at 2.01 and 4 at 2.07 Å) [MgF₆ octahedron]", "F1": "2 Mg at 2.01 Å (180° apart) and 4 Tl at 2.92 Å", "F2": "1 Mg at 1.98 Å and 5 Cs (4 at 2.94 and 1 at 3.21 Å)", "F3": "2 Mg at 2.07 Å (179° apart), 2 Tl at 2.90 Å and 2 Cs at 3.04 Å"}, "shortest_distances_of_other_pairs_Å": {"Tl–Mg": 3.55, "Cs–Mg": 3.69}, "lowest_mixture_of_other_formulas": [{"formula": "Cs4Mg3F10", "space_group": "Cmce", "share_of_atoms": 0.708, "formation_energy_eV_per_atom": -3.444, "structure_is_from": "the Materials Project"}, {"formula": "Tl2MgF4", "space_group": "I4/mmm", "share_of_atoms": 0.292, "formation_energy_eV_per_atom": -2.738, "structure_is_from": "OQMD"}], "energy_above_that_mixture_meV_per_atom": 13}, "structure": {"cell": {"a": 4.135, "c": 22.938}, "sites": [["Cs", "4e", 0, 0, 0.1859], ["Tl", "2a", 0, 0, 0], ["Mg", "4e", 0, 0, 0.4125], ["F", "2b", 0, 0, 0.5], ["F", "4e", 0, 0, 0.3261], ["F", "8g", 0, 0.5, 0.0886]], "relaxed_in": "r²SCAN", "before_relaxation": {"source": "a calculated one from the Alexandria database", "space_group": "I4/mmm", "cell": {"a": 4.202, "c": 23.318}, "sites": [["Cs", "4e", 0, 0, 0.1846], ["Tl", "2a", 0, 0, 0], ["Mg", "4e", 0, 0, 0.4125], ["F", "2b", 0, 0, 0.5], ["F", "4e", 0, 0, 0.3261], ["F", "8g", 0, 0.5, 0.0884]]}}, "notes_on_the_results": {"notes": ["Through its 12 F, Tl shares faces with 4 Tl and 8 Mg, and corners with 4 Tl. Through its 6 F, Mg shares faces with 4 Tl, and corners with 5 Mg (Mg–F–Mg 179 to 180°). That count leaves out Cs.", "No moments survive from a start with parallel spins.", "The band gap is direct, at the zone-boundary point k = (0.5, 0, 0.5). Here k is in the reciprocal axes of the conventional cell."]}, "run_times": {"relaxation_and_ground_state": ["The learned potential PET-MAD, first guess at the structure, which DFT may not use (12 atoms): 20 s on 4 vCPUs (AMD EPYC).", "Our DFT code, r²SCAN single point, 3 runs (12 atoms): from 6 s (49 k-points) to 11 s (243 k-points) on 4 vCPUs (Intel Xeon), summing to 26 s.", "Our DFT code, r²SCAN relaxation (12 atoms, 49 k-points, 4 steps): 9 s on 4 vCPUs (Intel Xeon).", "Our DFT code, r²SCAN single point with band energies, 2 runs (12 atoms, 49 k-points): 7 s (bands at 15 k-points) and 12 s (bands at 47 k-points) on 4 vCPUs (Intel Xeon).", "Our DFT code, r²SCAN+SOC single point with band energies (12 atoms, 49 k-points, bands at 7 k-points): 13 s on 4 vCPUs (Intel Xeon).", "Our DFT code, r²SCAN+SOC single point with band energies (12 atoms, 49 k-points, with a search for the band edges over many further k-points): 11 s on 16 vCPUs (Intel Xeon).", "Together these used 8.7 vCPU-minutes."]}}